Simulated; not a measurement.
{"formula": "RhPtBi2", "space_group": "P-3m1", "property": "electric field gradients and quadrupole couplings", "method": {"name": "r²SCAN", "program": "dft", "known_error": "These runs use's own PAW data, which differ from the ground state's."}, "notes": ["Spin–orbit coupling is left out, which can move the gradients at and beside Pt and Bi. In our tests it moved some heavy elements' by next to nothing, and Bi's in Bi₂Se₃ by over half.", "We haven't compared a gradient at Pt with measurement, so the known error doesn't cover it."], "caution": "Some of these results are doubtful; see the notes after them.", "structure": {"cell": {"a": 4.253, "c": 5.618}, "sites": [["Rh", "1a", 0, 0, 0], ["Pt", "1b", 0, 0, 0.5], ["Bi", "2d", "1/3", "2/3", 0.2413]], "relaxed_in": "r²SCAN", "starting_structure": "a calculated one from the Open Quantum Materials Database"}, "values": {"sites": {"Rh": {"Vzz_1e21_V_per_m2": -2.82, "asymmetry": 0.0}, "Pt": {"Vzz_1e21_V_per_m2": -13.9, "asymmetry": 0.0}, "Bi": {"Vzz_1e21_V_per_m2": 12.2, "asymmetry": 0.0, "Vzz_axis": "along c", "isotope": "209Bi", "quadrupole_coupling_size_MHz": 124, "highest_NQR_line_MHz": 20.7}}}, "ground_state": {"method": "r²SCAN", "program": "dft", "energy_above_hull_meV_per_atom": 6, "magnetic_order": "none"}, "notes_on_the_results": {"notes": ["The gradients are for atoms at rest. Vzz is the tensor's principal value of largest size. A coupling is the size of eQVzz/h, for the isotope's tabulated quadrupole moment Q (Stone, IAEA, INDC(NDS)-0833, 2021, and for Bi arXiv:2503.19488).", "By Löwdin's projections in the DFT code, Bi's p orbital along the axis of Vzz holds 1.00 electrons, and the two across it 1.05 each on average. These counts move charge from anions to cations, so they compare only between sites with like neighbours, and to about 0.03 electron. In our tests an imbalance of under 0.2 electron followed the gradient poorly.", "The gradient at Pt is what is left of large parts that cancel.", "At Rh and Pt, a coarser mesh of k-points may change the gradient by up to a quarter, or by 0.04 × 10²¹ V/m² where it is small."]}, "run_times": {"this_property": ["r²SCAN single point with electric field gradients (4 atoms, 12,348 k-points): 2.4 min on 4 vCPUs (Intel Xeon).", "r²SCAN single point with electric field gradients on a coarser k-mesh as a check (4 atoms, 5,445 k-points): 68 s on 4 vCPUs (Intel Xeon).", "r²SCAN single point (4 atoms, 2,916 k-points): 23 s on 4 vCPUs (AMD EPYC).", "Together these used 16 vCPU-minutes."]}}